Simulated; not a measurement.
{"formula": "La2IrPdP2O2", "space_group": "P-4m2", "property": "Mössbauer parameters", "of": {"nucleus": "193Ir"}, "method": {"name": "r²SCAN", "program": "our DFT code", "known_error": "In our tests its isomer shifts missed 7 measured ones by 0.12 mm/s on average, of a range of 2.5, but none was in an alloy."}, "notes": ["The parameters are for atoms at rest. They are calculated with harder PAW data than usual. Velocities are for the γ ray of 73 keV. The splitting has the sign of eQVzz, for the ground level's tabulated quadrupole moment Q of +751 mb (Stone, IAEA, INDC(NDS)-0833, 2021).", "The isomer shift is against Ir metal, from the density at the nucleus by a straight line that is fitted to the measured shifts of 7 sites. So few sites make the known error itself unsure, and five of them are complex ions, which we calculated in salts of our own choice. We have compared this nucleus's splitting with measurement in only one oxide, where they agreed.", "Spin–orbit coupling is left out, which can move the gradients at and beside Ir. In our tests it moved some heavy elements' by next to nothing, and Bi's in Bi₂Se₃ by over half.", "In our repeats, our DFT code's and VASP's largest splittings of this nucleus differed by over a quarter in 8 of 34 crystals."], "structure": {"cell": {"a": 4.117, "c": 8.403}, "sites": [["La", "2g", 0, 0.5, 0.3572], ["Ir", "1a", 0, 0, 0], ["Pd", "1b", 0.5, 0.5, 0], ["P", "2g", 0, 0.5, 0.8583], ["O", "1c", 0.5, 0.5, 0.5], ["O", "1d", 0, 0, 0.5]], "relaxed_in": "r²SCAN", "starting_structure": "a calculated one from the Open Quantum Materials Database"}, "values": {"sites": {"Ir": {"isomer_shift_mm_per_s": -0.2}}}, "ground_state": {"method": "r²SCAN", "program": "our DFT code", "energy_above_hull_meV_per_atom": 46, "magnetic_order": "none"}, "notes_on_the_results": {"notes": ["At Ir, a coarser mesh of k-points changes the quadrupole splitting by 0.17 mm/s.", "By Löwdin's projections, Ir's d orbitals hold 8.08 electrons, and dxy + dx²−y² − (dxz + dyz)/2 − dz² is −0.16, with z along the axis of Vzz. These counts move charge from anions to cations, so they compare only between sites with like neighbours, and to about 0.03 electron. A positive imbalance makes Vzz more positive, but uneven p orbitals, which aren't counted, often outweigh it."]}, "run_times": {"this_property": ["Our DFT code, r²SCAN single point with electric field gradients (8 atoms, 2,744 k-points, 800 eV cutoff): 49 s on 16 vCPUs (AMD EPYC).", "Our DFT code, r²SCAN single point with electric field gradients (8 atoms, 1,280 k-points, 800 eV cutoff): 1.7 min on 4 vCPUs (AMD EPYC).", "Our DFT code, r²SCAN single point (8 atoms, 576 k-points): 35 s on 4 vCPUs (AMD EPYC).", "Together these used 22 vCPU-minutes."]}}